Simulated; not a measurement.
{"formula": "RbH2PO4", "space_group": "I-42d", "property": "relaxed structure and ground state", "method": {"name": "vdW-DF3-opt2", "program": "VASP 6.6.1", "in_general": "The crystal is relaxed with density functional theory in VASP, a plane-wave PAW code, using vdW-DF3-opt2, a nonlocal van der Waals functional, with spin. DFT starts from a learned potential's guess (PET-MAD or PET-OMat) where that lies near the starting structure, and from the starting structure too where the guess goes far. A few collinear magnetic orders are tried wherever a moment survives, and the relaxation keeps the starting symmetry unless such an order lowers it. All this is at 0 K, for perfectly ordered crystals, without zero-point energy, spin–orbit coupling or a Hubbard U. VASP gives the energies, forces and stresses, and our own optimiser moves the atoms and the cell, with the stress corrected for the finite cutoff.", "caveats": ["In the real crystal, the H of each of the shortest hydrogen bonds lies in one of two places at random. Here it lies midway between them."]}, "values": {"volume_Å3_per_atom": 12.81, "density_g_per_cm3": 2.96, "formation_energy_eV_per_atom": -1.919, "band_gap_eV": 5.43, "least_direct_gap_eV": 5.49, "magnetic_order": "none"}, "structure": {"cell": {"a": 7.537, "c": 7.219}, "sites": [["Rb", "4a", 0, 0, 0], ["H", "8d", 0.3598, 0.25, 0.125], ["P", "4b", 0, 0, 0.5], ["O", "16e", 0.0896, 0.6442, 0.8724]], "relaxed_in": "vdW-DF3-opt2", "starting_structure": "a calculated one from the Materials Project", "before_relaxation": {"space_group": "I-42d", "cell": {"a": 7.63, "c": 7.481}, "sites": [["Rb", "4a", 0, 0, 0], ["H", "8d", 0.3651, 0.25, 0.125], ["P", "4b", 0, 0, 0.5], ["O", "16e", 0.0918, 0.6406, 0.8681]]}}, "notes_on_the_results": {"notes": ["Relaxed RbH₂PO₄: space group I-42d, 16 atoms in the primitive cell, 12.81 Å³ per atom, 2.96 g/cm³", "Neighbours: Rb has 8 O (4 at 2.91 and 4 at 3.01 Å). H has 2 O at 1.21 Å (177° apart). P has 4 O at 1.56 Å. O has 1 H at 1.21 Å, 1 P at 1.56 Å and 2 Rb at 2.91 and 3.01 Å.", "Formation energy: −1.919 eV per atom, from bcc Rb (space group Im-3m), H₂ molecules, black P (space group Cmce; measured enthalpies start from red P or else from white P, which lies higher) and O₂ molecules.", "Magnetism: no moments survive from a start with parallel spins.", "Band gap (vdW-DF3-opt2): 5.43 eV, indirect, from a point near k = (0.31, 0.31, 0) to Γ. The least direct gap is 5.49 eV, at Γ. Here k is in the reciprocal axes of the conventional cell."]}, "run_times": {"this_calculation": ["The learned potential PET-MAD, first guess at the structure, which DFT may not use (16 atoms): 11 s on 4 vCPUs (AMD EPYC).", "VASP, vdW-DF3-opt2 single point, 2 runs (16 atoms): 27 s (3×3×3 k-mesh, spin-polarised, light settings) and 81 s (5×5×5 k-mesh) on 32 vCPUs.", "The learned potential PET-OMat, finite-difference Hessian to precondition DFT's relaxation (16 atoms): 9 s on 4 vCPUs (Intel Xeon).", "VASP, vdW-DF3-opt2 relaxation (16 atoms, 3×3×3 k-mesh, 3 steps): 76 s on 32 vCPUs (Intel Xeon).", "VASP, vdW-DF3-opt2 single point with band energies (16 atoms, 45 k-points, bands at 54 k-points): 50 s on 32 vCPUs (AMD EPYC).", "Together these used 2.1 vCPU-hours."]}}